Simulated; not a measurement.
{"formula": "CuFeBr3Cl", "space_group": "P1", "property": "altermagnetism and spin splitting", "method": {"name": "r²SCAN+U+rVV10 (U = 2.5 eV on Fe)", "program": "dft", "known_error": "Its classing of a given order agreed with a second analysis for all 137 antiferromagnets in our tests, so it is as sure as the calculated order and structure."}, "notes": ["These values belong to the calculated collinear order, which may well not be the real one, and another order would have others.", "The remaining notes are on the crystal's structure and ground state.", "r²SCAN binds monovalent Cu in halides too weakly against divalent Cu and the metal, by 0.3 to 0.5 eV for each Cu atom in our tests against measurement. So it makes the real CuCl, CuBr and CuI unstable, and halides with less Cu too stable.", "In our tests on five chlorides and bromides, the gap in r²SCAN with a U was up to 1.5 eV too narrow.", "r²SCAN+U+rVV10 can choose the wrong magnetic order, or give one to a crystal that really has none."], "structure": {"cell": {"a": 5.509, "b": 5.518, "c": 6.547, "alpha": 114.95, "beta": 114.5, "gamma": 89.82}, "sites": [["Cu", "1a", 0, 0, 0], ["Fe", "1a", 0.7568, 0.242, 0.4866], ["Br", "1a", 0.1343, 0.121, 0.7422], ["Br", "1a", 0.3862, 0.8614, 0.2419], ["Br", "1a", 0.6228, 0.6105, 0.7414], ["Cl", "1a", 0.8712, 0.3559, 0.2438]], "relaxed_in": "r²SCAN+U+rVV10 (U = 2.5 eV on Fe)", "starting_structure": "a calculated one from the Open Quantum Materials Database"}, "values": {"is_altermagnet": false, "largest_spin_moment_within_a_sphere_μB": 3.78}, "ground_state": {"method": "r²SCAN+U+rVV10", "program": "dft", "energy_above_hull_meV_per_atom": 82, "magnetic_order": "antiferromagnetic"}, "notes_on_the_results": {"notes": ["In the calculated order, spins are parallel out to 5.51 Å, and opposed in all of the Fe–Fe pairs at 6.55 Å and in all at 6.59 Å. The real crystal's pattern can be another.", "It isn't an altermagnet, since a translation takes one spin's atoms to the other's, which makes the two spins' bands the same at every k-point. None of the orders that were searched is one."]}}